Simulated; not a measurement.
{"formula": "Bi2Ge3O9", "space_group": "P6_3/m", "property": "relaxed structure and ground state", "method": {"name": "revPBE+D3", "program": "dft", "in_general": "The crystal is relaxed with density functional theory in a plane-wave PAW code, using revPBE+D3, with spin. That is revPBE, a GGA functional, with the D3(BJ) correction for dispersion forces. DFT starts from a learned potential's guess (PET-MAD or PET-OMat) where that lies near the starting structure, and from the starting structure too where the guess goes far. A few collinear magnetic orders are tried wherever a moment survives, and the relaxation keeps the starting symmetry unless such an order lowers it. All this is at 0 K, for perfectly ordered crystals, without zero-point energy, spin–orbit coupling or a Hubbard U.", "caveats": ["Spin–orbit coupling, which is left out, may narrow this gap. In our tests on 266 insulators with bismuth, pooled over methods from PBE and r²SCAN to hybrids and G₀W₀, it took 0.45 eV off the gap in the median, and up to 1.7."]}, "structure": {"cell": {"a": 7.022, "c": 9.98}, "sites": [["Bi", "4f", "1/3", "2/3", 0.0285], ["Ge", "6h", 0.2922, 0.0747, 0.25], ["O", "6h", 0.0672, 0.7951, 0.25], ["O", "12i", 0.0745, 0.648, 0.6018]], "relaxed_in": "revPBE+D3", "starting_structure": "a measured one from the Crystallography Open Database", "before_relaxation": {"space_group": "P6_3/m", "cell": {"a": 7.006, "c": 9.786}, "sites": [["Bi", "4f", "1/3", "2/3", 0.0264], ["Ge", "6h", 0.2917, 0.0778, 0.25], ["O", "6h", 0.07, 0.803, 0.25], ["O", "12i", 0.082, 0.651, 0.605]]}}, "values": {"volume_Å3_per_atom": 15.22, "density_g_per_cm3": 6.08, "formation_energy_eV_per_atom": -1.465, "band_gap_eV": 3.06, "least_direct_gap_eV": 3.06, "magnetic_order": "none"}, "measured": ["Measured at an unlisted temperature: a = 7.006 Å and c = 9.786 Å (Zeitschrift für Kristallographie, 1979; COD 9008278). The relaxed volume is 2.5% larger. In the measured cell, the relaxed fractional coordinates put every atom within 0.06 Å of its measured place."], "notes_on_the_results": {"notes": ["Relaxed Bi₂Ge₃O₉: space group P6_3/m, 28 atoms in the primitive cell, 15.22 Å³ per atom, 6.08 g/cm³", "Neighbours: Bi has 6 O (3 at 2.18 and 3 at 2.70 Å) [BiO₃ trigonal pyramid]. Ge has 4 O (2 at 1.75, 1 at 1.77 and 1 at 1.80 Å) [GeO₄ tetrahedron, angles 100 to 115°]. O1 has 2 Ge at 1.77 and 1.80 Å (127° apart). O2 has 1 Ge at 1.75 Å and 2 Bi at 2.18 and 2.70 Å. The shortest Ge–Ge distance is 3.20 Å and Bi–Ge 3.63 Å.", "The strongest bonds, judged by their lengths, form layers, but the longer bonds between those, of which the shortest is Bi–O at 2.70 Å, add up to enough for the network to count as three-dimensional. They wouldn't if all were about 0.1 Å longer, so calling it three-dimensional says little about how firmly the layers hold.", "Formation energy: −1.465 eV per atom, from rhombohedral Bi (space group R-3m), Ge (space group Fd-3m) and O₂ molecules.", "Magnetism: no moments survive from a start with parallel spins.", "Band gap (revPBE+D3): 3.06 eV, direct, at Γ. Spin–orbit coupling, which is left out, may narrow this gap. In our tests on 266 insulators with bismuth, pooled over methods from PBE and r²SCAN to hybrids and G₀W₀, it took 0.45 eV off the gap in the median, and up to 1.7."]}, "run_times": {"this_calculation": ["revPBE+D3 single point (28 atoms, 48 k-points, spin-polarised): 14 s on 4 vCPUs (AMD EPYC).", "revPBE+D3 relaxation, 2 runs (28 atoms): 7 s (108 k-points, 2 steps) and 9 s (48 k-points, 8 steps) on 16 vCPUs (AMD EPYC).", "revPBE+D3 single point with band energies (28 atoms, 48 k-points, bands at 38 k-points): 12 s on 16 vCPUs (AMD EPYC).", "revPBE+D3 single point with band energies (28 atoms, 48 k-points, bands at 3 k-points): 12 s on 4 vCPUs (AMD EPYC).", "s-dftd3, D3 dispersion energies at several volumes (28 atoms): 1 s on 4 vCPUs (Intel Xeon).", "Together these used 9.3 vCPU-minutes."]}}